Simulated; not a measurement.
{"formula": "AgRh2S4", "space_group": "Fd-3m", "property": "relaxed structure and formation energy", "method": {"name": "r²SCAN", "program": "dft", "known_error": "On compounds other than oxides and halides in our tests, it missed measured formation enthalpies by 0.06 eV per atom and volumes by 1.6% on average. Its competing phases and elements may have used one too. Put on one zero, their energies agreed within 0.13 meV per atom in nine of ten, but about one magnetic run in fifty ended in another state."}, "notes": ["A learned potential took the relaxation's first steps, and DFT finished it. No distortion of lower symmetry was looked for, except any that an order of spins or orbitals brings, so the crystal may be unstable against one.", "The hull is built from a list of measured and predicted phases of these elements, in the same method. Most of those were relaxed by a learned potential and then loosely by DFT, which in a few left the potential's cell as it was.", "In our tests the cohesive energies of 22 transition metals missed by 0.4 eV per atom on average, and a compound carries its elements' errors in proportion.", "The states at the Fermi level are averaged over about 0.1 eV.", "The formation energy is relative to fcc Ag, fcc Rh and orthorhombic S₈.", "Our list of phases has no other structure of this formula, so none was compared."], "structure": {"origin_choice": 2, "cell": {"a": 10.089}, "sites": [["Ag", "8a", 0.125, 0.125, 0.125], ["Rh", "16d", 0.5, 0.5, 0.5], ["S", "32e", 0.2658, 0.2658, 0.2658]], "relaxed_in": "r²SCAN", "before_relaxation": {"source": "a calculated one, made by putting other elements into a structure from the Materials Project or the Crystallography Open Database and relaxing it with the learned potential PET-OMat", "space_group": "Fd-3m", "origin_choice": 2, "cell": {"a": 10.138}, "sites": [["Ag", "8a", 0.125, 0.125, 0.125], ["Rh", "16d", 0.5, 0.5, 0.5], ["S", "32e", 0.2662, 0.2662, 0.2662]]}}, "values": {"formation_energy_eV_per_atom": -0.493, "energy_above_hull_meV_per_atom": 17, "cohesive_energy_eV_per_atom": 4.15, "band_gap_eV": 0.0, "states_at_fermi_level_per_eV_per_atom": 0.87, "unenhanced_sommerfeld_coefficient_mJ_per_K2_per_mol_of_atoms": 2.05, "density_g_per_cm3": 5.72, "volume_Å3_per_atom": 18.34, "magnetic_order": "none", "dimensions_of_bonding": 3, "is_polar": false, "nearest_neighbours_Å": {"Rh–S": 2.37, "Ag–S": 2.46}, "neighbours": {"Ag": "4 S at 2.46 Å [AgS₄ tetrahedron]", "Rh": "6 S at 2.37 Å [RhS₆ octahedron, angles 82 to 98°]", "S": "3 Rh at 2.37 Å and 1 Ag at 2.46 Å"}, "shortest_distances_of_other_pairs_Å": {"Rh–Rh": 3.57}, "lowest_mixture_of_other_formulas": [{"formula": "AgRhS2", "space_group": "P2_1/m", "share_of_atoms": 0.571, "formation_energy_eV_per_atom": -0.466, "structure_is_from": "OQMD"}, {"formula": "RhS2", "space_group": "Pnma", "share_of_atoms": 0.429, "formation_energy_eV_per_atom": -0.568, "structure_is_by_analogy": true}], "energy_above_that_mixture_meV_per_atom": 17}, "notes_on_the_results": {"notes": ["Through its 4 S, Ag shares corners with 12 Rh. Through its 6 S, Rh shares edges with 6 Rh, and corners with 6 Ag.", "The relaxed crystal is itself among the listed phases, one built by analogy with a form of CuRh₂S₄.", "No lower state came from starting with parallel or opposed spins. The first, coarse run had moments, which died in the relaxation."]}, "run_times": {"relaxation_and_ground_state": ["The learned potential PET-MAD, first guess at the structure, which DFT may not use (14 atoms): 10 s on 4 vCPUs (AMD EPYC).", "r²SCAN single point, 8 runs (14 atoms): from 6 s (5×5×5 k-mesh, light settings) to 23 s (5×5×5 k-mesh, spin-polarised, light settings) on 4 vCPUs (AMD EPYC), summing to 89 s.", "r²SCAN single point, 2 runs (28 atoms, 64 k-points, spin-polarised, light settings): 25 to 28 s each on 16 vCPUs (AMD EPYC).", "r²SCAN relaxation, 2 runs (14 atoms, 6×6×6 k-mesh, spin-polarised, 4 steps): 11 to 12 s each on 16 vCPUs (AMD EPYC).", "r²SCAN single point with band energies (14 atoms, 6×6×6 k-mesh, bands at 47 k-points): 19 s on 4 vCPUs (AMD EPYC).", "Together these used 28 vCPU-minutes."]}}